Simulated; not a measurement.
{"formula": "Ca4YS5", "space_group": "I4/mmm", "property": "electric field gradients and quadrupole couplings", "method": {"name": "r²SCAN", "program": "dft", "known_error": "In our tests on 74 crystals, 83 quadrupole couplings of various elements lay typically 10% from the measured ones, and within 25% four times in five, though small ones can be far off."}, "notes": ["The gradients are for atoms at rest. Vzz is the tensor's principal value of largest size. A coupling is the size of eQVzz/h, for the isotope's tabulated quadrupole moment Q (Stone, IAEA, INDC(NDS)-0833, 2021). A site's number counts its element's sites in the structure's order."], "caution": "Some of these results are doubtful; see the notes after them.", "structure": {"cell": {"a": 3.989, "c": 28.32}, "sites": [["Ca", "4e", 0, 0, 0.1997], ["Ca", "4e", 0, 0, 0.4003], ["Y", "2a", 0, 0, 0], ["S", "2b", 0, 0, 0.5], ["S", "4e", 0, 0, 0.0981], ["S", "4e", 0, 0, 0.3004]], "relaxed_in": "r²SCAN", "starting_structure": "a calculated one from the Alexandria database"}, "values": {"sites": {"Ca1": {"Vzz_1e21_V_per_m2": 0.81, "asymmetry": 0.0, "isotope": "43Ca", "quadrupole_coupling_size_MHz": 0.801, "highest_NQR_line_MHz": 0.172}, "Ca2": {"Vzz_1e21_V_per_m2": 0.12, "asymmetry": 0.0, "isotope": "43Ca", "quadrupole_coupling_size_MHz": 0.118, "highest_NQR_line_MHz": 0.025}, "Y": {"Vzz_1e21_V_per_m2": -2.63, "asymmetry": 0.0}, "S1": {"Vzz_1e21_V_per_m2": -1.6, "asymmetry": 0.0, "Vzz_axis": "along c (towards a neighbouring Ca)", "isotope": "33S", "quadrupole_coupling_size_MHz": 2.69, "highest_NQR_line_MHz": 1.35}, "S2": {"Vzz_1e21_V_per_m2": 0.9, "asymmetry": 0.0, "Vzz_axis": "along c (along its bonds to Ca and Y)", "isotope": "33S", "quadrupole_coupling_size_MHz": 1.5, "highest_NQR_line_MHz": 0.751}, "S3": {"Vzz_1e21_V_per_m2": 0.4, "asymmetry": 0.0, "Vzz_axis": "along c (towards a neighbouring Ca)", "isotope": "33S", "quadrupole_coupling_size_MHz": 0.675, "highest_NQR_line_MHz": 0.338}}}, "ground_state": {"method": "r²SCAN", "program": "dft", "energy_above_hull_meV_per_atom": 10, "magnetic_order": "none"}, "notes_on_the_results": {"notes": ["By Löwdin's projections, S1's p orbital along the axis of Vzz holds 1.64 electrons, and the two across it 1.59 each on average; S2's p orbital along the axis of Vzz holds 1.63 electrons, and the two across it 1.65 each on average; S3's p orbital along the axis of Vzz holds 1.65 electrons, and the two across it 1.66 each on average. These counts move charge from anions to cations, so they compare only between sites with like neighbours, and to about 0.03 electron. In our tests an imbalance of under 0.2 electron followed the gradient poorly.", "At Ca1, Ca2 and Y, a coarser mesh of k-points may change the gradient by up to a quarter, or by 0.04 × 10²¹ V/m² where it is small."]}, "run_times": {"this_property": ["r²SCAN single point with electric field gradients, 2 runs (10 atoms): 7 s (1,024 k-points) and 12 s (2,048 k-points) on 16 vCPUs (AMD EPYC).", "r²SCAN single point (10 atoms, 400 k-points): 15 s on 4 vCPUs (AMD EPYC).", "Together these used 6.1 vCPU-minutes."]}}